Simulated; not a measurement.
{"formula": "Ta3Fe3N", "space_group": "Fd-3m", "property": "magnetic moments under pressure", "method": {"name": "r²SCAN, from cells of slightly less and more volume with the shape and atoms relaxed, at 0 K", "program": "dft", "known_error": "In our tests of r²SCAN on three strongly magnetic metals, the net moment's fall with pressure was within 12% of the measured one in two of them, but three times too small in YFe₂, and in 29 crystals whose d ln m/d ln V was 1 or more, another meta-GGA found no magnetic order in half, and typically differed by a factor of two in the rest."}, "notes": ["The values leave out spin–orbit coupling.", "The remaining notes are on the crystal's structure and ground state.", "r²SCAN can give a metal moments that are too large, or that the real one lacks, and can choose the wrong order."], "structure": {"origin_choice": 2, "cell": {"a": 11.388}, "sites": [["Ta", "48f", 0.4341, 0.125, 0.125], ["Fe", "16c", 0, 0, 0], ["Fe", "32e", 0.2058, 0.2058, 0.2058], ["N", "16d", 0.5, 0.5, 0.5]], "relaxed_in": "r²SCAN", "starting_structure": "a calculated one from the Alexandria database"}, "values": {"log_moment_slope_with_log_volume": 0.96, "hydrostatic_bulk_modulus_GPa": 241}, "ground_state": {"method": "r²SCAN", "program": "dft", "energy_above_hull_meV_per_atom": 0, "magnetic_order": "ferromagnetic"}, "notes_on_the_results": {"notes": ["With 2% less and more volume (steps of 0.02 in ln V), and the shape and atoms relaxed, in the same magnetic order, the pressure changes by +5.04 and −4.62 GPa, which is a bulk modulus of 241 GPa.", "The integral of the spin density's size, which is 1.29 μB per atom, changes by −1.89% when squeezed and by +1.93% when stretched, so d ln m/d ln V is 0.96. The net moment changes by −0.005 and 0.000 μB per formula unit."]}, "run_times": {"this_property": ["r²SCAN relaxation in a fixed cell, 3 runs (28 atoms, 6×6×6 k-mesh, spin-polarised): from 47 s (3 steps) to 64 s (4 steps) on 16 vCPUs (Intel Xeon), summing to 2.8 min."]}}